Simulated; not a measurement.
{"formula": "Cu2HgSnSe4", "space_group": "I-42m", "property": "optical response and colour of a metal", "method": {"name": "r²SCAN", "program": "dft", "known_error": "In our tests on 21 metals, its reflectance near 633 nm missed the measured one by 4 percentage points in the median, but by 19 to 28 in copper, TiN and AuAl₂, and in an earlier test by 38 in VN."}, "notes": ["The spectrum is that of independent particles, without local fields or spin–orbit coupling. The free electrons' damping isn't calculated, but taken as 0.1 eV. The transitions between bands are smeared by 0.1 eV, and their lifetimes, which would smooth peaks and dips, are left out.", "A reflectance is a flat surface's at normal incidence, and the colour is that of its mirror reflection in daylight. They and ε are means over polarisations. The film is free-standing and has that mean ε, and the sunlight is AM1.5G. The sphere is far smaller than the wavelength, and a value for a range is a mean over photon energy. The dip is the lowest clear local minimum from 390 to 750 nm, and its place is only rough.", "r²SCAN puts the filled d bands of Cu too high, so any transitions from them begin too low, in a true metal by some tenths of an eV.", "The remaining notes are on the crystal's structure and ground state.", "r²SCAN puts Cu's and Ag's filled d levels too high, so such a compound's gap is typically 0.6 to 1.1 eV too narrow, and can close."], "caution": "Some of these results are doubtful; see the notes after them.", "structure": {"cell": {"a": 5.865, "c": 11.481}, "sites": [["Cu", "4d", 0, 0.5, 0.25], ["Hg", "2a", 0, 0, 0], ["Sn", "2b", 0, 0, 0.5], ["Se", "8i", 0.2426, 0.2426, 0.3582]], "relaxed_in": "r²SCAN", "starting_structure": "a measured one from the Crystallography Open Database"}, "values": {"unscreened_plasma_energy_of_free_electrons_eV": null, "polarisation_of_plasmon_and_onset": "none, as they are those of the mean ε", "lowest_plasmon_eV": null, "interband_onset_eV": null, "reflectance_percent": {"450 nm": 25, "550 nm": 28, "633 nm": 29, "650 nm": 29}, "permittivity_at_633_nm": {"ε1": 6.8, "ε2": 5.9}, "dip_in_reflectance": {"wavelength_nm": 440, "reflectance_percent": 25}, "interband_ε2": {"0.5 eV": 5.2, "0.75 eV": 5.6, "1 eV": 6.2, "1.25 eV": 9.0, "1.5 eV": 10, "2 eV": 5.9, "3 eV": 4.9, "5 eV": 7.7}, "colour_CIELAB": {"L*": 60, "a*": -2, "b*": 4, "C*": 4}, "sunlight_absorbed_by_an_opaque_piece_percent": 68, "daylight_through_a_10_nm_film_percent": 53, "width_of_hyperbolic_range_eV": 0.0, "absorption_of_a_small_sphere_in_water_um2_per_um3": {"400 to 700 nm": 11, "700 to 1350 nm": 5.0}, "mean_interband_ε2_from_800_to_2500_nm": 7.3}, "ground_state": {"method": "r²SCAN", "program": "dft", "energy_above_hull_meV_per_atom": 0, "magnetic_order": "none"}, "notes_on_the_results": {"notes": ["In this method it is a semimetal, whose few free carriers depend on how the Fermi level is smeared. Their plasma energy comes out about 0.2 eV, which is too rough to count as a value, and the plasmon gets none either.", "Up to 8 eV, the mean ε₂ of the transitions between bands has local peaks of 11 at 1.4 eV and 9.5 at 3.7 eV. It is already over 1 at 0.3 eV, the lowest energy that is looked at, so no onset is given.", "Between 0.5 and 5 eV, a small sphere of it in water absorbs with its most prominent peak at 2.64 eV, where its cross-section for each volume is 13 μm² per μm³ and ε is 4.3 + 6.3i for the polarisation that absorbs most. By 5 eV that cross-section has risen further, to 39. The sphere's plasmon needs ε₁ near −3.5 and a small ε₂.", "From 6.69 eV to 7.07 eV, ε₁ is negative for one polarisation and positive for another, and that is the widest of several such stretches. But to count as hyperbolic it has to be larger in size than ε₂ in both, and no such range is 0.05 eV wide. Within that stretch it comes nearest at 6.84 eV, where ε is 0.90 + 6.6i across c and −0.95 + 7.4i along c."]}, "run_times": {"this_property": ["r²SCAN single point with independent-particle optics (8 atoms, 288 k-points, 56 empty bands): 15 min on 4 vCPUs (AMD EPYC)."]}}